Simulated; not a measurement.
{"formula": "K2Sb2TeS3", "space_group": "P1", "property": "relaxed structure and formation energy", "method": {"name": "r²SCAN+rVV10", "program": "dft"}, "notes": ["A learned potential took the relaxation's first steps, and DFT finished it. No distortion of lower symmetry was looked for, except any that an order of spins or orbitals brings, so the crystal may be unstable against one.", "The values with spin–orbit coupling rest on a further run, with no atom moved. All the others leave it out.", "The hull is built from a list of measured and predicted phases of these elements, in the same method. Most of those were relaxed by a learned potential and then loosely by DFT, which in a few left the potential's cell as it was.", "A label such as K1 counts that element's sites, in the structure's order.", "The formation energy is relative to bcc K, rhombohedral Sb, trigonal Te and orthorhombic S₈.", "Our list of phases has no other structure of this formula, so none was compared.", "The gap in r²SCAN+rVV10 is typically 20 to 30% too narrow, by our tests."], "structure": {"cell": {"a": 6.319, "b": 6.641, "c": 7.061, "alpha": 113.21, "beta": 107.14, "gamma": 94.88}, "sites": [["K", "1a", 0, 0, 0], ["K", "1a", 0.3003, 0.7039, 0.5009], ["Sb", "1a", 0.5637, 0.4327, 0.9836], ["Sb", "1a", 0.7157, 0.2395, 0.4394], ["Te", "1a", 0.9911, 0.4733, 0.9352], ["S", "1a", 0.3649, 0.2165, 0.5128], ["S", "1a", 0.4987, 0.0694, -0.0129], ["S", "1a", 0.7678, 0.6063, 0.432]], "relaxed_in": "r²SCAN+rVV10", "before_relaxation": {"source": "a calculated one from the Open Quantum Materials Database", "space_group": "P1", "cell": {"a": 6.338, "b": 6.85, "c": 7.195, "alpha": 111.7, "beta": 109.22, "gamma": 94.18}, "sites": [["K", "1a", 0, 0, 0], ["K", "1a", 0.2914, 0.7126, 0.5157], ["Sb", "1a", 0.5411, 0.4161, 0.9812], ["Sb", "1a", 0.7119, 0.2537, 0.4619], ["Te", "1a", 0.9827, 0.4818, 0.9533], ["S", "1a", 0.3522, 0.2225, 0.5204], ["S", "1a", 0.5039, 0.0677, 0.0012], ["S", "1a", 0.7493, 0.6004, 0.4311]]}}, "values": {"formation_energy_eV_per_atom": -0.776, "energy_above_hull_meV_per_atom": 29, "cohesive_energy_eV_per_atom": 3.17, "band_gap_eV": 1.31, "gap_is_direct": false, "least_direct_gap_eV": 1.45, "density_g_per_cm3": 3.58, "volume_Å3_per_atom": 31.66, "magnetic_order": "none", "formation_energy_with_spin_orbit_eV_per_atom": -0.77, "band_gap_with_spin_orbit_eV": 1.26, "least_direct_gap_with_spin_orbit_eV": 1.35, "dimensions_of_bonding": 3, "is_polar": true, "nearest_neighbours_Å": {"Sb–S": 2.42, "Sb–Te": 2.82, "K–S": 3.1}, "neighbours": {"K1": "4 S at 3.18 to 3.56 Å and 2 Te at 3.34 and 3.35 Å", "K2": "5 S at 3.10 to 3.36 Å and 1 Te at 3.49 Å", "Sb1": "3 S (1 at 2.42, 1 at 2.73 and 1 at 2.86 Å) and 2 Te at 2.82 and 3.58 Å", "Sb2": "3 S (1 at 2.43, 1 at 2.45 and 1 at 2.77 Å, the nearest two 102° apart) and 1 Te at 3.06 Å [SbS₃Te, with angles of 85 to 173°]", "Te": "3 Sb (1 at 2.82, 1 at 3.06 and 1 at 3.58 Å) and 3 K (1 at 3.34, 1 at 3.35 and 1 at 3.49 Å)", "S1 and S2": "2 Sb (1 at 2.42 to 2.43 and 1 at 2.77 to 2.86 Å) (Sb–S–Sb 94 to 97°) and 3 K at 3.10 to 3.36 Å", "S3": "2 Sb at 2.45 and 2.73 Å (95° apart) and 3 K (1 at 3.21, 1 at 3.22 and 1 at 3.56 Å)"}, "shortest_distances_of_other_pairs_Å": {"Sb–Sb": 3.82, "K–Sb": 3.91}, "lowest_mixture_of_other_formulas": [{"formula": "KSbS2", "space_group": "C2/c", "share_of_atoms": 0.75, "formation_energy_eV_per_atom": -0.869, "structure_is_from": "the Materials Project"}, {"formula": "KSbTe2", "space_group": "R-3m", "share_of_atoms": 0.25, "formation_energy_eV_per_atom": -0.611, "structure_is_by_analogy": true}], "energy_above_that_mixture_meV_per_atom": 29}, "notes_on_the_results": {"notes": ["Through its 2 Te and 3 S, Sb1 shares edges with 2 Sb, and corners with 3 Sb (Sb–Te–Sb 105 to 162°). Through its 1 Te and 3 S, Sb2 shares edges with 2 Sb, and a corner with 1 Sb (Sb–Te–Sb 105°). That count leaves out K.", "No moments survive from a start with parallel spins.", "The band gap is indirect, from the zone-boundary point k = (0.5, −0.5, 0) to the zone-boundary point k = (0.5, 0.5, −0.5). The least direct gap lies at the zone-boundary point k = (0.5, −0.5, 0). Here k is in the reciprocal axes of the conventional cell."], "on_the_method": {"known_error": "On compounds with a large volume per atom in our tests, it missed measured formation enthalpies by 0.06 eV per atom and volumes by 1.7% on average. Its competing phases and elements may have used any of our builds. Put on one zero, their energies agreed within 0.13 meV per atom in nine of ten, but about one magnetic run in fifty ended in another state."}}, "run_times": {"relaxation_and_ground_state": ["The learned potential PET-MAD, first guess at the structure, which DFT may not use (8 atoms): 9 s on 4 vCPUs (AMD EPYC).", "r²SCAN+rVV10 single point, 2 runs (8 atoms): 14 s (36 k-points) and 37 s (48 k-points, spin-polarised) on 4 vCPUs (Intel Xeon).", "r²SCAN+rVV10 single point (8 atoms, 180 k-points): 14 s on 16 vCPUs (Intel Xeon).", "r²SCAN+rVV10 relaxation (8 atoms, 48 k-points, 11 steps): 8 s on 16 vCPUs (AMD EPYC).", "r²SCAN+rVV10 single point with band energies, 2 runs (8 atoms, 48 k-points): 9 s (bands at 47 k-points) and 12 s (bands at 155 k-points) on 16 vCPUs (Intel Xeon).", "r²SCAN+rVV10 single point with band energies (8 atoms, 48 k-points, bands at 15 k-points): 23 s on 4 vCPUs (Intel Xeon).", "r²SCAN+rVV10+SOC single point with band energies (8 atoms, 36 k-points, bands at 14 k-points): 32 s on 16 vCPUs (Intel Xeon).", "Together these used 26 vCPU-minutes."]}}